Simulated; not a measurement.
{"formula": "TeO2", "space_group": "Pbca", "property": "vacancy", "of": {"defect": "Te vacancy", "charge": 0}, "method": {"name": "r²SCAN+rVV10 supercell, relaxed in a fixed cell", "program": "dft", "known_error": "In 25 pure metals the vacancy's energy was 0.3 eV from the measured one on average and up to 1.1 eV off, and five vacancies other than O's in compounds with a gap were 0.2 to 1.1 eV too low; no alloy or metallic compound was checked, and of magnetic compounds only two oxides, whose O vacancies were 0.3 and 0.9 eV too high."}, "notes": ["It is in a supercell of 96 atoms that repeats every 10.4 Å.", "In the compound the chemical potential of Te is at most its element's, and wherever it is lower, the vacancy costs less by as much.", "Only the neutral defect was calculated, though in a crystal with a gap a charged one may cost less.", "The values leave out spin–orbit coupling.", "The remaining notes are on the crystal's structure and ground state.", "A crystal with this formula and space group has been made, but this one began from another, predicted structure, and needn't have the same arrangement of atoms.", "The gap in r²SCAN+rVV10 is typically 20 to 30% too narrow, by our tests."], "values": {"formation_energy_with_its_atom_put_in_its_element_eV": 5.74, "the_same_with_no_atom_moved_eV": 9.35, "element_as": "trigonal Te (space group P3_121)", "change_of_net_moment_muB": 2.0}, "structure": {"cell": {"a": 5.21, "b": 13.784, "c": 5.105}, "sites": [["Te", "8c", 0.1869, 0.1276, 0.0755], ["O", "8c", 0.0171, 0.2076, 0.3325], ["O", "8c", 0.1375, 0.5476, 0.3272]], "relaxed_in": "r²SCAN+rVV10", "starting_structure": "a calculated one from the Alexandria database"}, "ground_state": {"method": "r²SCAN+rVV10", "program": "dft", "energy_above_hull_meV_per_atom": 9, "magnetic_order": "none"}, "notes_on_the_results": {"notes": ["Relaxing moves the nearest atoms: 4 O by between 1.20 Å inwards and 0.42 Å outwards. That counts only the distance from the site, and the whole move is up to 2.50 Å. The distances that shorten by 0.4 Å or more, to under 3.6 Å, are 1 O–O from 2.74 to 1.20 Å, 1 O–Te from 2.74 to 2.25 Å, 1 O–Te from 4.05 to 2.98 Å, 1 O–Te from 3.72 to 3.27 Å, 1 O–Te from 4.08 to 3.28 Å, 1 O–Te from 3.95 to 3.42 Å and 12 more, which may include new bonds. One further Te atom moves by 0.7 Å.", "The crystal's gap in r²SCAN+rVV10 is 3.05 eV, and the vacancy leaves 1.0 empty states in it, about 2.7 eV above the valence band. Further empty levels lie down to about 0.1 eV under the conduction band.", "A learned potential (PET-OMat) gave DFT its first guess. It also pushed the atoms around this vacancy to look for other minima, and the lowest that it reached in that way led DFT to a higher form. Ten further starting structures for DFT had a new bond or two between the vacancy's anions, or one anion moved into the empty site. One of the first kind gave the lowest form. Also relaxed: the same site from a starting structure with bonded anions, 0.18 eV higher (its largest move is Te's 0.86 Å and its shortest new contact is O–O at 1.21 Å); the same site from the undistorted crystal, 0.33 eV higher (its largest move is O's 1.97 Å and its shortest new contact is O–Te at 1.80 Å); the same site from a starting structure with an anion in the empty site, 0.65 eV higher (its largest move is O's 1.73 Å and its shortest new contact is O–O at 1.44 Å); the same site from a starting structure with an anion in the empty site, 0.75 eV higher; the same site from a starting structure with bonded anions, 0.77 eV higher; the same site from a pushed guess, 0.90 eV higher; the same site from a starting structure with an anion in the empty site, 0.97 eV higher; the same site from a starting structure with bonded anions, 1.00 eV higher; the same site from a starting structure with an anion in the empty site, 1.04 eV higher; the same site from its first guess, 1.62 eV higher; the same site from a starting structure with bonded anions, 2.03 eV higher; the same site from a starting structure with bonded anions, 2.05 eV higher.", "The remaining notes are on the crystal's structure and ground state.", "The crystal lies 9 meV per atom above another structure of this formula, a measured one (COD 1530871) in space group P4_32_12, whose strongest bonds, judged by their lengths, form a three-dimensional network."]}, "run_times": {"this_property": ["The learned potential PET-OMat, relaxations of a supercell with a vacancy (95 atoms, 1 defect position): 2.6 min on 16 vCPUs (AMD EPYC).", "r²SCAN+rVV10 relaxation in a fixed cell, 17 runs (6 k-points): from 54 s (96 atoms, 6 steps) to 3.8 min (95 atoms, spin-polarised, 15 steps) on 16 vCPUs (AMD EPYC), summing to 37 min.", "r²SCAN+rVV10 single point, 32 runs: from 9 s (24 atoms, 72 k-points) to 3.7 min (95 atoms, 6 k-points, spin-polarised) on 16 vCPUs (AMD EPYC), summing to 41 min.", "r²SCAN+rVV10 single point (24 atoms, 24 k-points): 10 s on 4 vCPUs (AMD EPYC).", "Together these used 22 vCPU-hours.", "Its runs, timed or not, include those on the perfect crystal, but not any shared ones behind its element's energy."]}}